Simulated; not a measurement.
{"formula": "Ca5Ge3O11", "space_group": "P-1", "property": "surface energy and band edges", "of": {"face": "(1 0 0)", "termination": "2 O, with Ca (out of CaGe) at 0.38 Å, Ge (out of CaGe) at 0.96 Å and 2 O at 1.53 Å beneath it as cut"}, "method": {"name": "r²SCAN on a slab, with HSE06 for the band edges that are marked so", "program": "dft", "known_error": "In our tests on ten faces, ionisation energies were on average 0.4 eV off in HSE06 and 0.8 in r²SCAN, and up to 1.1 and 1.7 too low (MgO), and seven faces' affinities 0.3 and 0.4 eV off on average, and up to 0.9 and 1.2; the surface energy is untested."}, "notes": ["The band edges are the crystal's own, and leave out the face's states in the gap.", "The cut isn't flat, but goes round some atoms.", "The cut breaks 23.5 Ca–O (2.35 to 2.89 Å) bonds per nm², for the two new faces together.", "The slab is bare and stoichiometric. A learned potential (PET-OMat) chose its cut and starting positions, from which r²SCAN relaxed it, with its middle held. A reconstruction may have been missed.", "The remaining notes are on the crystal's structure and ground state.", "The gap in r²SCAN is typically 20 to 30% too narrow, by our tests."], "caution": "Some of these results are doubtful; see the notes after them.", "values": {"surface_energy_J_per_m2": 0.84, "ionisation_energy_eV": 6.25, "electron_affinity_eV": 2.13, "ionisation_energy_hse06_eV": 7.0, "electron_affinity_hse06_eV": 1.81, "gap_at_face_eV": 3.79, "filled_surface_states_above_valence_top_eV": 0.21, "empty_surface_states_below_conduction_bottom_eV": 0.12, "tensile_surface_stress_averaged_over_directions_N_per_m": 0.4, "outer_atoms_move_out_from_slab_middle_A": {"O": -0.12}}, "structure": {"cell": {"a": 6.96, "b": 6.981, "c": 11.019, "alpha": 85.45, "beta": 84.47, "gamma": 77.53}, "sites": [["Ca", "2i", 0.0032, 0.0325, 0.2431], ["Ca", "2i", 0.0747, 0.4506, 0.7536], ["Ca", "2i", 0.2887, 0.7009, 0.0044], ["Ca", "2i", 0.318, 0.6743, 0.4931], ["Ca", "2i", 0.4596, 0.0947, 0.7681], ["Ge", "2i", 0.1939, 0.1828, 0.4636], ["Ge", "2i", 0.2059, 0.2142, 0.0159], ["Ge", "2i", 0.4542, 0.4263, 0.2675], ["O", "2i", 0.0107, 0.6859, 0.8946], ["O", "2i", 0.0251, 0.7118, 0.6051], ["O", "2i", 0.1319, 0.1533, 0.8766], ["O", "2i", 0.1645, 0.1579, 0.621], ["O", "2i", 0.248, 0.5779, 0.2117], ["O", "2i", 0.2834, 0.9664, 0.3873], ["O", "2i", 0.2924, 0.9941, 0.1025], ["O", "2i", 0.3658, 0.3414, 0.4237], ["O", "2i", 0.3742, 0.3612, 0.9633], ["O", "2i", 0.3991, 0.7788, 0.7956], ["O", "2i", 0.4085, 0.4274, 0.6696]], "relaxed_in": "r²SCAN", "starting_structure": "a measured one from the Crystallography Open Database", "slab": {"atoms": 114, "thickness_A": 20.3, "surface_cell": {"a": 6.98, "b": 11.02, "gamma": 85.4}}}, "ground_state": {"method": "r²SCAN", "program": "dft", "energy_above_hull_meV_per_atom": 10, "magnetic_order": "none"}, "notes_on_the_results": {"notes": ["The surface stress isn't converged with thickness: a thinner slab gives 0.6 N/m."]}, "run_times": {"this_property": ["The learned potential PET-OMat, first guess at the structure, which DFT may not use (38 atoms): 17 s on 4 vCPUs (AMD EPYC).", "The learned potential PET-OMat, screening and relaxations of candidate slabs, 4 runs (at most 128 atoms): from 3.8 min (1 face) to 21 min (14 faces) on 16 vCPUs (AMD EPYC), summing to 35 min.", "r²SCAN relaxation in a fixed cell, 6 runs (cell with vacuum): from 40 s (76 atoms, 6 k-points, 6 steps) to 72 s (114 atoms, 6 k-points, 7 steps) on 16 vCPUs (AMD EPYC), summing to 5.9 min.", "r²SCAN single point, 12 runs: from 8 s (38 atoms, 24 k-points) to 51 s (76 atoms, 9 k-points, cell with vacuum) on 16 vCPUs, summing to 5.1 min.", "r²SCAN single point (38 atoms, 4 k-points, cell with vacuum): 22 s on 4 vCPUs (AMD EPYC).", "r²SCAN single point with band energies, 4 runs: from 10 s (38 atoms, 18 k-points, bands at 1 k-point) to 2.0 min (114 atoms, 6 k-points, bands at 17 k-points, cell with vacuum) on 16 vCPUs (AMD EPYC), summing to 5.5 min.", "r²SCAN single point with band energies (38 atoms, 12 k-points, bands at 1 k-point): 15 s on 4 vCPUs (AMD EPYC).", "HSE06 single point with band energies (38 atoms, 12 k-points, bands at 2 k-points): 48 s on 16 vCPUs (AMD EPYC).", "HSE06 single point, 2 runs (76 atoms, 4 k-points, cell with vacuum): 32 to 33 min each on 32 vCPUs (AMD EPYC).", "HSE06 single point (38 atoms, 4 k-points, cell with vacuum): 13 min on 16 vCPUs (Intel Xeon).", "Together these used 52 vCPU-hours.", "These runs were for 3 cuts of its faces together."]}}